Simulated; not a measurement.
{"material": "Bi(0001) on MoN(10−10) (δ-MoN structure)", "family": "metal films on conducting carbides and nitrides", "design": {"metal": "Bi(0001)", "substrate": "MoN(10-10)"}, "interface": "Bi(0001) on MoN(10−10) (δ-MoN structure)", "metal_structure": "α-arsenic", "model": "A clean film on a clean face, at 0 K. It is strained to a common cell with at least six of its atoms to a layer, and never to a smaller one or a multiple of that, even where the two lattices match, so it usually meets the face at many different sites. The work of adhesion is the work to part them, or twice the metal's surface energy if that is less. The contact angle follows from it by the Young–Dupré equation.", "method": "r²SCAN+rVV10 with PAW at 450 eV, in the DFT code. The learned potential PET-MAD searched for the face's reconstruction and the film's placing, and DFT relaxed the lowest that it found, with the ceramic's lower half held and the film's outer layers rigid. There is no dipole correction. Each material's crystal and surface energy, and an insulator's band edges, were calculated once beforehand, and aren't among this design's timed runs.", "check_against_measurements": {"summary": "The work of adhesion was compared with published wetting, mostly read at second hand (Samsonov 1980, Xiao 1996, Nicholas 1998, Frage 2002, and others). Nearly all is of liquid drops, whose works were divided by 0.78, the median ratio of the liquids' measured tensions to the calculated surface energies. Only six pairs on these crystals were scored, too few for a verdict. Changes between Ag, Cu, Co and Ni on TiN were 0.89 J/m² off, against 1.68 for predicting none. The one change of substrate was 2.7 J/m² off, against a single doubtful angle for Co on ZrN, so the least change is supported only for a change of metal. On TiN and TiC, Ag, Cu, Co and Sn came out 0.5 to 1.2 J/m² too high. Pairs that reacted in the laboratory or were disputed were left out, though some are allowed here, such as Co on TiC. The angle was not scored, and the height is unchecked. Those six are all on the rock salt structure. Two that were found later, Cu on Mo₂C and Ag on Ti₂SnC, were missed by 0.1 and 0.2 J/m². The second was calculated to wet fully, so its value is just twice silver's surface energy. The other structures are unchecked, as are films of Sb, Bi and compounds.", "properties": {"work of adhesion": {"bar": "missed, with an error in a change of 1.30 J/m² where at most 0.45 was allowed, on 4 independent changes where 8 were needed", "least_change_taken_as_resolved": "1.5 J/m²"}}}, "warnings": ["To fit the cell, the film is strained by over 7% in one direction, far more than a thick film would hold. The work to part is that strained film's, while the metal's surface energy, which sets the contact angle and caps the work of adhesion, is the unstrained one.", "There is no spin–orbit coupling, which weakens the bonds of metallic bismuth, and lowers the conduction edge of a compound of lead or bismuth."], "work_of_adhesion_J_per_m2": 0.62, "work_to_part_J_per_m2": 0.7, "work_to_part_before_sides_relax_J_per_m2": 0.76, "work_to_part_by_PET_MAD_J_per_m2": 0.23, "given_back_as_sides_relax_J_per_m2": {"film": 0.02, "ceramic": 0.04}, "contact_angle_degrees": 0, "metal_surface_energy_J_per_m2": 0.31, "ceramic_surface_energy_mean_of_both_faces_J_per_m2": 2.47, "first_layer_above_highest_ceramic_atom_angstrom": 2.22, "first_layer_to_nearest_ceramic_atom": {"Bi–N": {"least_angstrom": 2.37, "mean_angstrom": 2.95, "film_atoms": 7, "film_atoms_near_the_least": 2, "near_means_within_angstrom": 0.35}, "Bi–Mo": {"least_angstrom": 3.1, "mean_angstrom": 3.27, "film_atoms": 7, "film_atoms_near_the_least": 4, "near_means_within_angstrom": 0.35}}, "in_the_top_angstrom_of_a_cell_of_the_bare_face": "3 N and 4 Mo", "area_angstrom2": 128.9, "film_principal_strains": [0.0871, -0.0429], "angle_as_laid_between_film_shortest_in_plane_bond_and_face_shortest_repeat_degrees": 9.6, "k_mesh": [3, 2, 1], "crystals": ["MoN is indexed in P63mc, with a = 5.723 Å, c = 5.630 Å, as DFT relaxed it. It started from the Crystallography Open Database's entry 1532798, which PET-MAD relaxed first.", "Bi is indexed in R-3m, with a = 4.521 Å, c = 12.034 Å, as DFT relaxed it. It started from the Crystallography Open Database's entry 9009658, which PET-MAD relaxed first."], "structure_relaxed_by_PET_MAD": {"cell_angstrom": [[-11.447, 0.0, 0.0], [5.723, -11.26, 0.0], [0.0, 0.0, 31.733]], "elements": ["N", "N", "N", "N", "N", "N", "N", "N", "Mo", "Mo", "Mo", "Mo", "Mo", "Mo", "Mo", "Mo", "Mo", "Mo", "Mo", "Mo", "Mo", "Mo", "Mo", "Mo", "N", "N", "N", "N", "N", "N", "N", "N", "N", "N", "N", "N", "N", "N", "N", "N", "Mo", "Mo", "Mo", "Mo", "Mo", "Mo", "Mo", "Mo", "Mo", "Mo", "Mo", "Mo", "Mo", "Mo", "Mo", "Mo", "N", "N", "N", "N", "N", "N", "N", "N", "N", "N", "N", "N", "N", "N", "N", "N", "Mo", "Mo", "Mo", "Mo", "Mo", "Mo", "Mo", "Mo", "Mo", "Mo", "Mo", "Mo", "Mo", "Mo", "Mo", "Mo", "N", "N", "N", "N", "N", "N", "N", "N", "N", "N", "N", "N", "N", "N", "N", "N", "Mo", "Mo", "Mo", "Mo", "Mo", "Mo", "Mo", "Mo", "Mo", "Mo", "Mo", "Mo", "Mo", "Mo", "Mo", "Mo", "N", "N", "N", "N", "N", "N", "N", "N", "Bi", "Bi", "Bi", "Bi", "Bi", "Bi", "Bi", "Bi", "Bi", "Bi", "Bi", "Bi", "Bi", "Bi", "Bi", "Bi", "Bi", "Bi", "Bi", "Bi", "Bi", "Bi", "Bi", "Bi", "Bi", "Bi", "Bi", "Bi", "Bi", "Bi", "Bi", "Bi", "Bi", "Bi", "Bi", "Bi", "Bi", "Bi", "Bi", "Bi", "Bi", "Bi"], "positions_angstrom": [[-4.288, -1.444, 5.59], [-10.011, -1.444, 5.59], [1.436, -7.074, 5.59], [-4.288, -7.074, 5.59], [-1.424, -1.434, 5.5], [-7.148, -1.434, 5.5], [-7.148, -7.064, 5.5], [-1.424, -7.064, 5.5], [-2.812, -2.805, 6.243], [-8.536, -2.805, 6.243], [2.911, -8.435, 6.243], [-2.812, -8.435, 6.243], [-0.028, -0.058, 6.238], [-5.752, -0.058, 6.238], [-5.752, -5.687, 6.238], [-0.028, -5.687, 6.238], [-0.038, -2.807, 6.262], [-5.762, -2.807, 6.262], [-5.762, -8.437, 6.262], [-0.038, -8.437, 6.262], [-2.816, -5.682, 6.24], [-8.539, -5.682, 6.24], [-2.816, -0.052, 6.24], [-8.539, -0.052, 6.24], [-1.422, -4.247, 5.604], [-7.145, -4.247, 5.604], [4.302, -9.876, 5.604], [-1.422, -9.876, 5.604], [-4.288, -4.239, 6.772], [1.435, -4.239, 6.772], [1.435, -9.869, 6.772], [-4.288, -9.869, 6.772], [-0.004, -1.382, 7.83], [-5.728, -1.382, 7.83], [-5.728, -7.012, 7.83], [-0.004, -7.012, 7.83], [-2.849, -1.468, 7.829], [-8.572, -1.468, 7.829], [2.875, -7.098, 7.829], [-2.849, -7.098, 7.829], [-4.236, -5.621, 8.526], [1.488, -5.621, 8.526], [1.488, -11.251, 8.526], [-4.236, -11.251, 8.526], [-1.493, -5.609, 8.553], [-7.216, -5.609, 8.553], [4.231, -11.239, 8.553], [-1.493, -11.239, 8.553], [-4.334, -2.847, 8.55], [1.39, -2.847, 8.55], [1.39, -8.477, 8.55], [-4.334, -8.477, 8.55], [-1.375, -2.837, 8.59], [-7.099, -2.837, 8.59], [-7.099, -8.467, 8.59], [-1.375, -8.467, 8.59], [-0.0, -4.354, 9.42], [-5.723, -4.354, 9.42], [-5.723, -9.984, 9.42], [-0.0, -9.984, 9.42], [-2.862, -4.176, 9.421], [-8.585, -4.176, 9.421], [2.862, -9.806, 9.421], [-2.862, -9.806, 9.421], [-1.429, -1.447, 10.276], [-7.15, -1.448, 10.282], [-7.151, -7.078, 10.28], [-1.429, -7.083, 10.284], [-4.294, -1.365, 10.259], [-10.015, -1.372, 10.254], [1.43, -7.0, 10.257], [-4.292, -6.999, 10.261], [0.084, -2.815, 11.108], [-5.642, -2.816, 11.109], [-5.642, -8.443, 11.115], [0.084, -8.443, 11.116], [-2.791, -0.016, 11.181], [-8.515, -0.019, 11.172], [-8.513, -5.65, 11.177], [-2.793, -5.653, 11.183], [-2.937, -2.792, 11.169], [-8.659, -2.797, 11.182], [2.787, -8.426, 11.179], [-2.936, -8.424, 11.191], [-5.794, -5.694, 11.162], [-0.068, -5.693, 11.153], [-5.792, -0.06, 11.158], [-0.071, -0.064, 11.149], [-4.306, -4.282, 11.899], [1.416, -4.281, 11.9], [1.418, -9.909, 11.905], [-4.312, -9.904, 11.901], [-1.409, -4.179, 11.889], [-7.134, -4.175, 11.9], [4.318, -9.807, 11.9], [-1.41, -9.802, 11.902], [-2.858, -1.4, 12.84], [-8.584, -1.398, 12.837], [2.87, -7.034, 12.815], [-2.865, -7.034, 12.868], [-0.007, -1.404, 14.178], [-5.734, -1.406, 14.127], [-5.717, -7.038, 14.159], [-0.029, -7.02, 14.147], [-1.386, -5.593, 13.484], [-7.105, -5.604, 13.508], [4.343, -11.234, 13.489], [-1.368, -11.23, 13.498], [-4.337, -5.581, 13.529], [1.383, -5.62, 13.514], [1.396, -11.22, 13.54], [-4.352, -11.257, 13.482], [-1.37, -2.815, 13.464], [-7.129, -2.844, 13.518], [-7.101, -8.447, 13.496], [-1.389, -8.48, 13.521], [-4.355, -2.827, 13.477], [1.386, -2.831, 13.482], [1.381, -8.452, 13.502], [-4.344, -8.466, 13.487], [-2.839, -4.164, 14.16], [-8.607, -4.23, 14.163], [2.889, -9.822, 14.162], [-2.884, -9.886, 14.169], [0.001, -4.215, 14.273], [-5.729, -4.2, 14.242], [-5.721, -9.849, 14.327], [0.008, -9.853, 14.246], [-7.782, -2.214, 16.54], [-11.92, -3.925, 16.722], [-8.671, -7.129, 16.269], [-5.331, -10.263, 16.681], [-15.927, -5.51, 16.636], [-12.807, -8.547, 16.65], [-15.18, -0.672, 16.546], [-10.309, -1.782, 18.168], [-14.533, -3.274, 18.191], [-11.074, -6.561, 18.136], [-7.952, -9.697, 18.037], [-7.131, -5.0, 17.942], [-15.297, -8.037, 18.258], [-17.732, -0.007, 18.056], [-8.986, 0.776, 20.609], [-13.074, -0.833, 20.609], [-9.804, -4.05, 20.609], [-6.533, -7.267, 20.609], [-17.163, -2.441, 20.609], [-13.892, -5.658, 20.609], [-10.622, -8.875, 20.609], [-8.169, -1.905, 22.222], [-12.257, -3.514, 22.222], [-8.986, -6.731, 22.222], [-5.716, -9.948, 22.222], [-16.345, -5.122, 22.222], [-13.074, -8.339, 22.222], [-15.527, -0.297, 22.222], [-10.622, -1.369, 24.62], [-14.71, -2.978, 24.62], [-11.439, -6.194, 24.62], [-8.169, -9.412, 24.62], [-7.351, -4.586, 24.62], [-15.527, -7.803, 24.62], [-17.98, 0.24, 24.62], [-8.986, 0.776, 26.233], [-13.074, -0.833, 26.233], [-9.804, -4.05, 26.233], [-6.533, -7.267, 26.233], [-17.163, -2.441, 26.233], [-13.892, -5.658, 26.233], [-10.622, -8.875, 26.233]]}, "structure_relaxed_by_DFT": {"cell_angstrom": [[-11.447, 0.0, 0.0], [5.723, -11.26, 0.0], [0.0, 0.0, 31.733]], "elements": ["N", "N", "N", "N", "N", "N", "N", "N", "Mo", "Mo", "Mo", "Mo", "Mo", "Mo", "Mo", "Mo", "Mo", "Mo", "Mo", "Mo", "Mo", "Mo", "Mo", "Mo", "N", "N", "N", "N", "N", "N", "N", "N", "N", "N", "N", "N", "N", "N", "N", "N", "Mo", "Mo", "Mo", "Mo", "Mo", "Mo", "Mo", "Mo", "Mo", "Mo", "Mo", "Mo", "Mo", "Mo", "Mo", "Mo", "N", "N", "N", "N", "N", "N", "N", "N", "N", "N", "N", "N", "N", "N", "N", "N", "Mo", "Mo", "Mo", "Mo", "Mo", "Mo", "Mo", "Mo", "Mo", "Mo", "Mo", "Mo", "Mo", "Mo", "Mo", "Mo", "N", "N", "N", "N", "N", "N", "N", "N", "N", "N", "N", "N", "N", "N", "N", "N", "Mo", "Mo", "Mo", "Mo", "Mo", "Mo", "Mo", "Mo", "Mo", "Mo", "Mo", "Mo", "Mo", "Mo", "Mo", "Mo", "N", "N", "N", "N", "N", "N", "N", "N", "Bi", "Bi", "Bi", "Bi", "Bi", "Bi", "Bi", "Bi", "Bi", "Bi", "Bi", "Bi", "Bi", "Bi", "Bi", "Bi", "Bi", "Bi", "Bi", "Bi", "Bi", "Bi", "Bi", "Bi", "Bi", "Bi", "Bi", "Bi", "Bi", "Bi", "Bi", "Bi", "Bi", "Bi", "Bi", "Bi", "Bi", "Bi", "Bi", "Bi", "Bi", "Bi"], "positions_angstrom": [[-4.288, -1.444, 5.59], [-10.011, -1.444, 5.59], [1.436, -7.074, 5.59], [-4.288, -7.074, 5.59], [-1.424, -1.434, 5.5], [-7.148, -1.434, 5.5], [-7.148, -7.064, 5.5], [-1.424, -7.064, 5.5], [-2.812, -2.805, 6.243], [-8.536, -2.805, 6.243], [2.911, -8.435, 6.243], [-2.812, -8.435, 6.243], [-0.028, -0.058, 6.238], [-5.752, -0.058, 6.238], [-5.752, -5.687, 6.238], [-0.028, -5.687, 6.238], [-0.038, -2.807, 6.262], [-5.762, -2.807, 6.262], [-5.762, -8.437, 6.262], [-0.038, -8.437, 6.262], [-2.816, -5.682, 6.24], [-8.539, -5.682, 6.24], [-2.816, -0.052, 6.24], [-8.539, -0.052, 6.24], [-1.422, -4.247, 5.604], [-7.145, -4.247, 5.604], [4.302, -9.876, 5.604], [-1.422, -9.876, 5.604], [-4.288, -4.239, 6.772], [1.435, -4.239, 6.772], [1.435, -9.869, 6.772], [-4.288, -9.869, 6.772], [-0.004, -1.382, 7.83], [-5.728, -1.382, 7.83], [-5.728, -7.012, 7.83], [-0.004, -7.012, 7.83], [-2.849, -1.468, 7.829], [-8.572, -1.468, 7.829], [2.875, -7.098, 7.829], [-2.849, -7.098, 7.829], [-4.236, -5.621, 8.526], [1.488, -5.621, 8.526], [1.488, -11.251, 8.526], [-4.236, -11.251, 8.526], [-1.493, -5.609, 8.553], [-7.216, -5.609, 8.553], [4.231, -11.239, 8.553], [-1.493, -11.239, 8.553], [-4.334, -2.847, 8.55], [1.39, -2.847, 8.55], [1.39, -8.477, 8.55], [-4.334, -8.477, 8.55], [-1.375, -2.837, 8.59], [-7.099, -2.837, 8.59], [-7.099, -8.467, 8.59], [-1.375, -8.467, 8.59], [0.0, -4.354, 9.42], [-5.723, -4.354, 9.42], [-5.723, -9.984, 9.42], [0.0, -9.984, 9.42], [-2.862, -4.176, 9.421], [-8.585, -4.176, 9.421], [2.862, -9.806, 9.421], [-2.862, -9.806, 9.421], [-1.429, -1.414, 10.265], [-7.156, -1.413, 10.268], [-7.151, -7.041, 10.266], [-1.433, -7.045, 10.269], [-4.285, -1.397, 10.233], [-10.01, -1.398, 10.233], [1.439, -7.035, 10.229], [-4.284, -7.028, 10.236], [0.045, -2.836, 11.06], [-5.695, -2.836, 11.067], [-5.688, -8.467, 11.062], [0.036, -8.464, 11.067], [-2.848, -0.028, 11.164], [-8.572, -0.028, 11.152], [-8.571, -5.656, 11.155], [-2.854, -5.66, 11.161], [-2.883, -2.803, 11.129], [-8.607, -2.806, 11.14], [2.843, -8.435, 11.134], [-2.883, -8.434, 11.147], [-5.736, -5.688, 11.124], [-0.015, -5.689, 11.115], [-5.736, -0.055, 11.124], [-0.024, -0.06, 11.117], [-4.3, -4.235, 11.855], [1.421, -4.245, 11.859], [1.427, -9.869, 11.856], [-4.309, -9.869, 11.859], [-1.412, -4.223, 11.842], [-7.146, -4.222, 11.853], [4.312, -9.849, 11.854], [-1.422, -9.848, 11.858], [-2.859, -1.402, 12.826], [-8.589, -1.395, 12.809], [2.865, -7.032, 12.784], [-2.867, -7.026, 12.857], [-0.008, -1.407, 14.084], [-5.741, -1.404, 14.022], [-5.728, -7.039, 14.061], [-0.018, -7.025, 14.033], [-1.394, -5.601, 13.427], [-7.127, -5.594, 13.452], [4.321, -11.234, 13.444], [-1.39, -11.225, 13.44], [-4.318, -5.584, 13.449], [1.411, -5.62, 13.448], [1.419, -11.216, 13.468], [-4.326, -11.257, 13.42], [-1.399, -2.815, 13.391], [-7.15, -2.838, 13.443], [-7.134, -8.445, 13.418], [-1.419, -8.474, 13.442], [-4.343, -2.822, 13.422], [1.404, -2.827, 13.442], [1.395, -8.457, 13.441], [-4.324, -8.454, 13.432], [-2.841, -4.154, 14.093], [-8.603, -4.222, 14.103], [2.883, -9.8, 14.093], [-2.896, -9.868, 14.111], [-0.003, -4.224, 14.232], [-5.728, -4.197, 14.204], [-5.726, -9.841, 14.266], [0.006, -9.857, 14.2], [-7.883, -2.217, 16.425], [-11.956, -3.906, 16.606], [-8.677, -7.065, 16.295], [-5.32, -10.207, 16.569], [-15.947, -5.388, 16.548], [-12.827, -8.574, 16.538], [-15.149, -0.595, 16.444], [-10.368, -1.762, 18.094], [-14.561, -3.147, 18.113], [-11.132, -6.556, 18.061], [-7.947, -9.63, 17.975], [-7.156, -4.914, 17.916], [-15.31, -7.947, 18.139], [-17.76, -0.039, 17.934], [-8.95, 0.744, 20.378], [-13.038, -0.865, 20.378], [-9.768, -4.082, 20.378], [-6.497, -7.299, 20.378], [-17.126, -2.473, 20.378], [-13.856, -5.69, 20.378], [-10.585, -8.907, 20.378], [-8.132, -1.937, 21.991], [-12.22, -3.546, 21.991], [-8.95, -6.763, 21.991], [-5.68, -9.98, 21.991], [-16.309, -5.154, 21.991], [-13.038, -8.371, 21.991], [-15.491, -0.328, 21.991], [-10.585, -1.401, 24.389], [-14.673, -3.009, 24.389], [-11.403, -6.226, 24.389], [-8.132, -9.444, 24.389], [-7.315, -4.618, 24.389], [-15.491, -7.835, 24.389], [-17.944, 0.208, 24.389], [-8.95, 0.744, 26.002], [-13.038, -0.865, 26.002], [-9.768, -4.082, 26.002], [-6.497, -7.299, 26.002], [-17.126, -2.473, 26.002], [-13.856, -5.69, 26.002], [-10.585, -8.907, 26.002]]}, "work_of_adhesion_is_capped": "The calculated work to part is larger than the metal's own work of cohesion, so the work of adhesion is the latter. The work to part is the interface's, and a margin of under about 0.1 J/m² doesn't settle which would break first.", "run_times": ["search of a film's placings with PET-MAD (170 atoms): 168 s on 16 vCPUs (AMD EPYC).", "r²SCAN+rVV10 relaxation of a slab, 5 runs (42 to 170 atoms): 51 to 639 s each on 16 vCPUs (AMD EPYC, Intel Xeon)."]}